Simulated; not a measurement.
{"formula": "Ni2SnS3", "space_group": "P-3m1", "property": "plasma frequency and Fermi velocity", "method": {"name": "r²SCAN", "program": "The DFT code and BoltzTraP2 26.3.1", "known_error": "In our tests on 28 metals, its plasma frequencies missed the measured ones by 13% in the median and were mostly too high, most of all in the magnets Fe and FeSn, at 1.7 and 2.6 times the measured."}, "notes": ["BoltzTraP2 interpolated the bands from 157 irreducible k-points. The sums over the Fermi surface are at 300 K, without spin–orbit coupling, averaged over magnetic domains. The plasma frequency is Drude's, unscreened. All electrons are taken to have one mean free path λ, which isn't calculated. Correlations that make electrons heavier are left out.", "These are the figures of the magnetic order that is given, and can change much with that order.", "The remaining notes are on the crystal's structure and ground state.", "Without a U, r²SCAN can turn an insulating sulfide or selenide with moments into a metal, as r²SCAN did GaV₄S₈ in our tests, though most such metals had no gap in HSE06 either.", "r²SCAN can give a metal moments that are too large, or that the real one lacks, and can choose the wrong order."], "caution": "The crystal's structure or ground state is in some doubt; see the notes after the results.", "values": {"plasma_frequency_eV": 1.9, "rms_fermi_velocity_1e5_m_per_s": 2.95, "resistivity_times_mean_free_path_1e-16_ohm_m2": 42.5, "lowest_plasma_frequency_eV": 1.78, "highest_plasma_frequency_eV": 2.14, "resistivity_times_mean_free_path_along_best_axis_1e-16_ohm_m2": 32.4, "resistivity_times_mean_free_path_along_worst_axis_1e-16_ohm_m2": 50.3}, "structure": {"cell": {"a": 6.888, "c": 5.086}, "sites": [["Ni", "1a", 0, 0, 0], ["Ni", "3e", 0.5, 0, 0], ["Sn", "2d", "1/3", "2/3", 0.3883], ["S", "6i", 0.1769, 0.8231, 0.779]], "relaxed_in": "r²SCAN", "starting_structure": "a calculated one from the Alexandria database"}, "ground_state": {"method": "r²SCAN", "program": "dft", "energy_above_hull_meV_per_atom": 59, "magnetic_order": "antiferromagnetic"}, "notes_on_the_results": {"notes": ["The plasma frequency is 1.78 eV in the ab plane and 2.14 along c, with a root mean square of 1.90. On their own k-mesh, these sums have 0.28 states per eV and atom at the Fermi level.", "The resistivity times λ is 50.3 × 10⁻¹⁶ Ω m² in the ab plane and 32.4 along c, with a harmonic mean of 42.5.", "The remaining notes are on the crystal's structure and ground state.", "A non-collinear magnetic order, of which none was calculated, is likely to be lower."]}, "run_times": {"this_property": ["r²SCAN single point with band energies, 3 runs (24 atoms, 288 k-points, spin-polarised): from 89 s (bands at 55 k-points) to 3.1 min (bands at 320 k-points) on 16 vCPUs (AMD EPYC), summing to 6.6 min.", "BoltzTraP2, band interpolation and Boltzmann transport, 2 runs (24 atoms, 14 bands): 4 s (55 irreducible k-points) and 4 s (157 irreducible k-points) on 4 vCPUs (AMD EPYC).", "Together these used 1.8 vCPU-hours."]}}